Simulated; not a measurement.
{"formula": "AgMn(SeO4)2", "space_group": "P-1", "property": "refractive index and optical absorption", "method": {"name": "r²SCAN by independent particles, moved to HSE06's gap, without excitons, local fields, phonons or spin–orbit coupling", "program": "dft", "known_error": "We have no test on magnets, and in our tests on 54 other crystals with direct gaps over 1.2 eV, it missed the refractive index measured below the gap by 3% on average."}, "notes": ["The onsets share the error of HSE06's gap. In our tests on 44 magnetic insulators of 3d metals, HSE06 missed the measured gap, mostly an edge of absorption, by 0.7 eV on average, and was usually too wide.", "The remaining notes are on the crystal's structure and ground state.", "r²SCAN can choose the wrong magnetic order, or give one to a crystal that really has none."], "caution": "Some of these results are doubtful; see the notes after them.", "structure": {"cell": {"a": 4.806, "b": 4.879, "c": 7.811, "alpha": 75.79, "beta": 73.01, "gamma": 62.22}, "sites": [["Ag", "1a", 0, 0, 0], ["Mn", "1h", 0.5, 0.5, 0.5], ["Se", "2i", 0.2299, 0.2437, 0.2639], ["O", "2i", 0.1191, 0.4701, 0.6538], ["O", "2i", 0.2207, 0.9021, 0.3282], ["O", "2i", 0.3061, 0.3191, 0.0458], ["O", "2i", 0.4782, 0.7564, 0.6601]], "relaxed_in": "r²SCAN", "starting_structure": "a calculated one from the Alexandria database"}, "values": {"refractive_index_at_long_wavelengths": 1.91, "electronic_permittivity": 3.65, "refractive_index_at_589_nm": 1.96, "refractive_index_at_589_nm_by_polarisation": {"at 53° from b": 1.89, "at 16° from a": 1.98, "at 29° from c": 2.0}, "birefringence_at_long_wavelengths": 0.091, "birefringence_at_589_nm": 0.106, "abbe_number": 27, "onset_of_direct_absorption_at_1_per_μm_eV": 3.81, "onset_above_band_gap_eV": 0.8, "onset_of_direct_absorption_at_10_per_μm_eV": 4.45, "direct_absorption_at_589_nm_per_μm": 0, "efficiency_of_an_ideal_solar_cell_0.5_μm_thick_by_direct_absorption_percent": 1.0}, "ground_state": {"method": "r²SCAN", "program": "dft", "energy_above_hull_meV_per_atom": 94, "magnetic_order": "antiferromagnetic"}, "notes_on_the_results": {"notes": ["Every transition is moved up by 1.85 eV, which makes the least direct gap 3.04 eV, as in HSE06. The band gap in HSE06 is 3.01 eV, and without phonons nothing is absorbed between the two.", "The transition across r²SCAN's least direct gap is forbidden or nearly so: its Kane energy 2|p|²/m is under 0.01 eV. No transition at that point up to 3.0 eV higher has a mean Kane energy of 1 eV.", "Direct absorption that is under 1 per μm, but can still matter in a thick piece, begins at the least direct gap of 3.04 eV.", "Some polarisation reaches 1 per μm at 3.11 eV, but from 3.26 to 3.77 eV none does, and only at 3.99 eV do they all. The first polarisation lies at 33° from a and the last at 27° from b, 72° apart. In between, the strongest absorption falls back to 0.00 per μm, at 3.48 eV.", "Up to 10 eV, the mean ε₂, smoothed by 0.1 eV, has peaks of 1.1 at 4.5 eV, 3.1 at 6.5 eV and 2.8 at 8.6 eV.", "Sunlight (AM1.5G) offers 1.8 mA/cm² above the band gap of 3.01 eV, of which a film 500 nm thick on a mirror, with no reflection at its front, absorbs 0.4. With only the radiative loss of a perfect absorber with that gap, a film's efficiency would be 1.0%. That is as uncertain as the absorption near the edge.", "The shift exceeds the gap that it corrects, so the strength of the absorption near the edge is uncertain. Where that absorption is strong, the index is uncertain too, even at long wavelengths. In a magnet one shift for all transitions is crude, and those within an ion's own shell, which colour many such crystals, are missing.", "A weaker band lies below the main absorption, and the onset at 1 per μm may be either's.", "The remaining notes are on the crystal's structure and ground state.", "The crystal's relaxation began in space group R-3 with 12 atoms in the primitive cell, and didn't keep that symmetry.", "Without a U, the gap in r²SCAN of a compound with moments on an open d shell can be several times too narrow."]}, "run_times": {"this_property": ["HSE06 single point with band energies (24 atoms, 30 k-points, bands at 6 k-points, spin-polarised): 64 s on 16 vCPUs (AMD EPYC).", "r²SCAN single point with independent-particle optics (24 atoms, 128 k-points, 192 bands, k·p interpolation between the k-points, spin-polarised): 96 s on 16 vCPUs (AMD EPYC).", "r²SCAN single point with independent-particle optics (24 atoms, 128 k-points, 1 k-point for the optics, 41 empty bands, spin-polarised): 39 s on 16 vCPUs (AMD EPYC).", "Together these used 53 vCPU-minutes."]}}